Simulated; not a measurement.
{"compound": "Mo(C5H4tBu)2(S2)", "formula": "C18H26MoS2", "g_per_mol": 402.5, "ligands_with_charges_guessed_from_their_bond_lengths": {"C5H4tBu": "CC(C)(C)c1cc[cH-]c1, bound by 5 C", "S2": "S=S, bound by 2 S"}, "crystal": "The start is a measured structure (at 293 K, Shin et al., 2001, doi:10.1039/b100372k; COD 7010556). As it's used here, it's in P2_1/c and is made of molecules, with 4 C18H26MoS2 in a primitive cell.", "method": "Plane-wave PAW DFT in VASP 6.6.1, at 520 eV, without spin–orbit coupling. rev-vdW-DF2 relaxed the crystal, with its cell and in its starting symmetry unless a mode at Γ proved clearly unstable, and the free molecule. r²SCAN-D4, r²SCAN+rVV10 and, in all but the dearest crystals, PBE0-D4 are single points on those structures. The compound is taken to stay this crystal and to evaporate whole: melting, other crystal forms, the loss of a ligand and decomposition weren't calculated, so a value doesn't show that it can be sublimed. Each molecule is in a cube that keeps it over 9 Å from its images, with a dipole correction. The crystal's k-mesh is 2×2×2 for its energies, in a primitive cell of 10.6×12.1×13.7 Å, and repeats over at least 10.5 Å for its relaxation. PBE0's exact exchange is cut off at 7 Å in both phases. No larger or smaller molecule was tried in the vapour. Its vibrations weren't calculated, so it has no vapour pressure, and the crystal's stability is untested.", "known_errors": ["In a check against measurements, rev-vdW-DF2 met our marks for enthalpies and temperatures, but missed our mark for changes between like compounds. They're mostly halides, carbonyls, cyclopentadienyls and β-diketonates, with no amide or alkoxide. Some vibrations, single points and gases' shapes were redone after its first scores.", "On 69 measured crystals the enthalpy's mean error was 13% in rev-vdW-DF2, 13% in r²SCAN-D4, 19% in r²SCAN+rVV10 and 11% in PBE0-D4, with biases of +8%, +3%, +17% and +3%. Part of that is the measurements', as two of one compound differ by 13% on average, in the 39 that have several. In rev-vdW-DF2 the change between 92 like pairs was off by 14 kJ/mol (81% of its mean size), with the right sign in 40 of the 53 changes of 10 kJ/mol or more.", "On 29, the kelvins at which a measured pressure is reached were off by 8%, 12%, 8% and 12%, in that order of methods, and the pressures by a mean 1.0, 1.6, 1.0 and 1.7 powers of ten. For the 16 metal-organics, hypothetical packings included, log10 of the calculated pressure over the measured one averaged +1.2, +1.9, +0.1 and +2.4, and 9 M(acac)3's entropies of sublimation were 12 to 20% too high, which r²SCAN+rVV10's high enthalpies offset.", "Hypothetical packings were off by 24% in 25 enthalpies and 15% in 6 temperatures, in rev-vdW-DF2. The worst temperature, ZrBr4's, was off by -44%.", "A second DFT program, our DFT code, repeated 44 early crystals' static energies on the same structures. It differed by a mean 1.5% in r²SCAN+rVV10, but was always lower in rev-vdW-DF2: by 4 to 7% for compounds with carbon, and by up to 18% for halides.", "In small crystals, 680 eV (six tested) or finer grids (five) moved the static energies by 0.6% at most. Another 3 Å on the least vacuum and the mesh's least repeat (eleven) moved them by up to 0.3%, or 2% in SbI3. A larger cell for the vibrations moved six crystals' entropies by up to 1.6%, and their lowest optical modes by up to 7%, but in 39 whose first cell had forces of over 0.04 eV/Å it moved the entropy by up to 6%, and in 17 of those a low mode by 10 to 58%. ", "For a random 30 early molecules of over 35 atoms, a longer search of the gas's shapes, from another seed, gained at most 0.6 kJ/mol (0.3% of the static energy). "], "spin": {"net_unpaired_electrons": "0", "about": "The lowest that was found in r²SCAN, for the molecule in its starting shape. It's held in both phases, with the crystal's molecules parallel.", "others_in_kJ_per_mol_above_it": {"2": 177}}, "sublimation": [{"change": "Mo(C5H4tBu)2(S2), crystal → Mo(C5H4tBu)2(S2), gas", "static_energy_kJ_per_mol": {"rev-vdW-DF2": 144.1, "r²SCAN-D4": 129.5, "r²SCAN+rVV10": 148.6, "PBE0-D4": 129.8, "range": "19.1 kJ/mol, 14% of their mean size"}, "enthalpy_at_298_K_kJ_per_mol_guessed_as_2RT_less": {"rev-vdW-DF2": 139.2, "r²SCAN-D4": 124.5, "r²SCAN+rVV10": 143.7, "PBE0-D4": 124.9, "range": "19.2 kJ/mol, 14% of their mean size"}}], "parts_of_the_first_static_energy_kJ_per_mol": {"parting_the_rigid_molecules_in_rev-vdW-DF2": 149.7, "their_relaxing_in_the_gas_in_rev-vdW-DF2": -5.5, "the_D4_term_of_r²SCAN-D4": 77.9, "the_D4_term_of_PBE0-D4": 124.7}, "in_rev-vdW-DF2": {"mean_bonds_Å": {"measured": {"Mo–S": 2.454, "Mo–C": 2.327}, "relaxed_crystal": {"Mo–S": 2.463, "Mo–C": 2.328}, "gas": {"Mo–S": 2.45, "Mo–C": 2.33}}, "crystal": {"density_g_per_cm3": 1.522, "short_contacts_between_molecules_Å": {"S···H": 2.6, "C···H": 2.69, "H···H": 2.17}, "space_group": "P2_1/c", "hall_symbol": "-P 2ybc", "cell_Å_and_degrees": [10.561, 13.721, 15.688, 90.0, 129.422, 90.0], "fractional_sites": "Mo 0.4307 0.9190 0.7054; S 0.3523 0.0494 0.7723; S 0.3052 0.0790 0.6253; C 0.3042 0.8042 0.4228; C 0.0198 0.7763 0.3559; C 0.1274 0.9465 0.3855; C 0.6596 0.8362 0.0003; C 0.9387 0.8659 0.0575; C 0.7686 0.0064 0.0366; C 0.1738 0.8414 0.4292; C 0.7628 0.9064 0.9902; C 0.2190 0.8363 0.6894; C 0.3418 0.7685 0.7188; C 0.6509 0.8761 0.7089; C 0.6478 0.9786 0.7138; C 0.1543 0.8772 0.5854; C 0.3490 0.7662 0.6304; C 0.6787 0.8373 0.8043; C 0.6730 0.0030 0.8123; C 0.2329 0.8343 0.5460; C 0.6959 0.9153 0.8715; H 0.3395 0.7282 0.4512; H 0.2550 0.8070 0.3365; H 0.4154 0.8498 0.4725; H 0.0469 0.7006 0.3863; H 0.9212 0.8043 0.3550; H 0.9743 0.7757 0.2702; H 0.0285 0.9747 0.3841; H 0.2342 0.9953 0.4366; H 0.0826 0.9488 0.3000; H 0.5332 0.8637 0.9525; H 0.6553 0.7627 0.9698; H 0.7130 0.8299 0.0876; H 0.9390 0.7925 0.0291; H 0.0152 0.9140 0.0504; H 0.9965 0.8612 0.1457; H 0.8143 0.9983 0.1219; H 0.6458 0.0399 0.9866; H 0.8515 0.0565 0.0378; H 0.1842 0.8569 0.7390; H 0.4189 0.7255 0.7940; H 0.6324 0.8333 0.6434; H 0.6262 0.0297 0.6529; H 0.0574 0.9314 0.5414; H 0.4309 0.7188 0.6293; H 0.6847 0.7600 0.8225; H 0.6735 0.0766 0.8380"}, "gas": {"Mo(C5H4tBu)2(S2)": {"search": "The learned potential OrbMol-v2 relaxed 32 shaken starts, with any groups turned, and no other isomer tried. DFT relaxed the shape that it has in the crystal's start, and the potential's lowest. The first ended lower, by 1.5 kJ/mol.", "ligand_atoms_at_bonding_distance": "Mo has 10 C and 2 S", "dipole_D": 5.01, "structure_Å": "Mo -0.029 0.063 -0.139; S 2.309 0.278 -0.854; S 1.611 -1.651 -0.733; C -3.531 -1.939 -0.231; C -3.473 -1.913 -2.735; C -1.732 -3.185 -1.440; C 2.038 3.082 1.304; C 1.550 2.535 3.703; C 3.256 1.199 2.453; C -2.606 -1.921 -1.456; C 1.916 1.937 2.323; C -0.256 0.915 -2.348; C -1.124 1.607 -1.463; C -1.375 0.191 1.721; C -0.532 -0.956 1.836; C -0.620 -0.458 -2.351; C -2.059 0.638 -0.958; C -0.562 1.371 1.758; C 0.807 -0.445 1.960; C -1.745 -0.672 -1.485; C 0.788 0.986 1.963; H -4.191 -1.056 -0.203; H -4.178 -2.829 -0.266; H -2.954 -1.978 0.704; H -4.109 -1.015 -2.773; H -2.841 -1.922 -3.636; H -4.126 -2.800 -2.762; H -1.071 -3.235 -2.319; H -1.096 -3.207 -0.542; H -2.369 -4.083 -1.447; H 2.337 2.699 0.318; H 1.084 3.623 1.190; H 2.796 3.806 1.644; H 0.622 3.125 3.653; H 1.410 1.740 4.452; H 2.361 3.195 4.049; H 4.047 1.917 2.722; H 3.530 0.711 1.507; H 3.212 0.437 3.248; H 0.588 1.344 -2.878; H -1.120 2.676 -1.263; H -2.457 0.172 1.652; H -0.836 -1.995 1.920; H -0.091 -1.234 -2.895; H -2.903 0.874 -0.319; H -0.927 2.393 1.679; H 1.699 -1.060 2.022"}}}, "run_times": ["r²SCAN single point on a molecule, to choose its spin, in VASP, 2 runs (47 atoms): 176 to 248 s each on 16 vCPUs (AMD EPYC).", "rev-vdW-DF2 relaxation of a crystal and its cell in VASP (188 atoms): 2,505 s on 16 vCPUs (AMD EPYC).", "single points on a crystal, up to r²SCAN+rVV10, in VASP (188 atoms): 1,417 s on 16 vCPUs (AMD EPYC).", "single points on a crystal, up to PBE0, in VASP (188 atoms): 7,754 s on 32 vCPUs (Intel Xeon).", "rev-vdW-DF2 single point on a molecule in its crystal's shape, in VASP (47 atoms): 106 s on 16 vCPUs (Intel Xeon).", "a search of a molecule's shapes, with the learned potential OrbMol-v2 (47 atoms): 342 s on 8 vCPUs (AMD EPYC).", "rev-vdW-DF2 relaxation of a molecule in VASP, 2 runs (47 atoms): 2,526 to 3,633 s each on 16 vCPUs (AMD EPYC, Intel Xeon).", "single points on a molecule, up to r²SCAN+rVV10, in VASP (47 atoms): 463 s on 16 vCPUs (AMD EPYC).", "single points on a molecule, up to PBE0, in VASP (47 atoms): 168 s on 16 vCPUs (AMD EPYC)."]}